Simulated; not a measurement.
{"formula": "Cu2MnSe4", "space_group": "Imma", "property": "plasma frequency and Fermi velocity", "method": {"name": "r²SCAN", "program": "The DFT code and BoltzTraP2 26.3.1", "known_error": "In our tests on 28 metals, its plasma frequencies missed the measured ones by 13% in the median and were mostly too high, most of all in the magnets Fe and FeSn, at 1.7 and 2.6 times the measured."}, "notes": ["BoltzTraP2 interpolated the bands from 298 irreducible k-points. The sums over the Fermi surface are at 300 K, without spin–orbit coupling. The plasma frequency is Drude's, unscreened. All electrons are taken to have one mean free path λ, which isn't calculated. Correlations that make electrons heavier are left out.", "These are the figures of the magnetic order that is given, and can change much with that order.", "The remaining notes are on the crystal's structure and ground state.", "Without a U, r²SCAN can turn an insulating sulfide or selenide with moments into a metal, as r²SCAN did GaV₄S₈ in our tests, though most such metals had no gap in HSE06 either.", "r²SCAN can give a metal moments that are too large, or that the real one lacks, and can choose the wrong order."], "values": {"plasma_frequency_eV": 2.55, "rms_fermi_velocity_1e5_m_per_s": 3.27, "resistivity_times_mean_free_path_1e-16_ohm_m2": 26.1, "lowest_plasma_frequency_eV": 2.17, "highest_plasma_frequency_eV": 2.84, "resistivity_times_mean_free_path_along_best_axis_1e-16_ohm_m2": 21.6, "resistivity_times_mean_free_path_along_worst_axis_1e-16_ohm_m2": 35.4, "spin_polarisation_of_current_percent": 42}, "structure": {"cell": {"a": 7.075, "b": 7.156, "c": 10.93}, "sites": [["Cu", "4a", 0, 0, 0], ["Cu", "4e", 0, 0.25, 0.6069], ["Mn", "4c", 0.25, 0.25, 0.25], ["Se", "8h", 0, 0.0086, 0.2541], ["Se", "8i", 0.2287, 0.25, 0.0189]], "relaxed_in": "r²SCAN", "starting_structure": "a calculated one from the Alexandria database"}, "ground_state": {"method": "r²SCAN", "program": "dft", "energy_above_hull_meV_per_atom": 50, "magnetic_order": "ferromagnetic"}, "notes_on_the_results": {"notes": ["The plasma frequency is 2.84 eV along a, 2.59 along c and 2.17 along b, with a root mean square of 2.55.", "The resistivity times λ is 21.6 × 10⁻¹⁶ Ω m² along a, 24.8 along c and 35.4 along b, with a harmonic mean of 26.1.", "The mean plasma frequency is 2.15 eV for the majority spin and 1.37 eV for the minority spin, which add in squares. In these sums the two spins have 0.30 and 0.16 states per eV and atom, with root-mean-square velocities of 3.40 and 3.01 × 10⁵ m/s. With one relaxation time, the current's spin polarisation is 42%, in favour of the majority spin."]}, "run_times": {"this_property": ["r²SCAN single point with band energies, 5 runs (14 atoms, 384 k-points, spin-polarised): from 33 s (bands at 129 k-points) to 1.7 min (bands at 320 k-points) on 16 vCPUs, summing to 4.8 min.", "BoltzTraP2, band interpolation and Boltzmann transport, 3 runs (14 atoms, 16 bands): from 5 s (58 irreducible k-points) to 6 s (129 irreducible k-points) on 4 vCPUs (AMD EPYC), summing to 16 s.", "Together these used 78 vCPU-minutes."]}}